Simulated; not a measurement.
{"formula": "La4SbTeSe2", "space_group": "Imma", "property": "Mössbauer parameters", "of": {"nucleus": "121Sb"}, "method": {"name": "r²SCAN+rVV10", "program": "dft", "known_error": "In our tests its isomer shifts missed 16 measured ones by 0.5 mm/s on average, and its quadrupole couplings missed 83 measured ones of various elements, three of them Sb's, by 10% in the median."}, "notes": ["The parameters are for atoms at rest. Velocities are for the γ ray of 37.13 keV. The coupling is eQVzz, for the ground level's tabulated quadrupole moment Q of −543 mb (Stone, IAEA, INDC(NDS)-0833, 2021).", "The isomer shift is against InSb, from the density at the nucleus by a straight line that is fitted to the measured shifts of 16 sites. In our tests that line put InSb itself at +0.47 mm/s, and not at zero. How well it ranks similar crystals hasn't been tested.", "Spin–orbit coupling is left out, which can move the gradients at and beside Sb and Te. In our tests it moved some heavy elements' by next to nothing, and Bi's in Bi₂Se₃ by over half."], "caution": "Some of these results are doubtful; see the notes after them.", "structure": {"cell": {"a": 8.862, "b": 8.925, "c": 12.584}, "sites": [["La", "8h", 0, 0.0159, 0.7455], ["La", "8i", 0.241, 0.25, 0.5078], ["Sb", "4a", 0, 0, 0], ["Te", "4c", 0.25, 0.25, 0.25], ["Se", "4b", 0, 0, 0.5], ["Se", "4d", 0.25, 0.25, 0.75]], "relaxed_in": "r²SCAN+rVV10", "starting_structure": "a calculated one from the Alexandria database"}, "values": {"sites": {"Sb": {"isomer_shift_mm_per_s": 1.23, "quadrupole_coupling_mm_per_s": 0.46}}}, "ground_state": {"method": "r²SCAN+rVV10", "program": "dft", "energy_above_hull_meV_per_atom": 16, "magnetic_order": "none"}, "notes_on_the_results": {"notes": ["At Sb, a coarser mesh of k-points changes the quadrupole coupling by 0.19 mm/s.", "So its gradient, in 10²¹ V/m², isn't given as a value: Vzz = −1.04 at 47° to its shortest bond (to La) and η = 0.18.", "By Löwdin's projections, Sb's valence shell holds 1.51 s and 3.88 p electrons, of which the p orbital along the axis of Vzz holds 1.29 electrons, and the two across it 1.30 each on average. These counts move charge from anions to cations, so they compare only between sites with like neighbours, and to about 0.03 electron. In our tests an imbalance of under 0.2 electron followed the gradient poorly. In a few test crystals an s electron was worth about −19 mm/s of shift, and a p electron +1."]}, "run_times": {"this_property": ["r²SCAN+rVV10 single point with electric field gradients, 2 runs (16 atoms): 34 s (7×7×7 k-mesh) and 41 s (192 k-points) on 16 vCPUs (Intel Xeon).", "r²SCAN+rVV10 single point (16 atoms, 192 k-points): 19 s on 16 vCPUs (AMD EPYC).", "Together these used 25 vCPU-minutes."]}}